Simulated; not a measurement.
{"formula": "Ca2MnPuO6", "space_group": "R-3", "property": "electric field gradients and quadrupole couplings", "method": {"name": "r²SCAN+U (U = 1.7 eV on Mn and 1 eV on Pu)", "program": "dft", "known_error": "In our tests on 74 crystals, none a known magnet or with a U, 83 quadrupole couplings lay typically 10% from the measured ones, but small ones can be far off, and in four salts with nearly degenerate d orbitals Fe's Mössbauer splittings were mostly 1.6 to 3 times too large."}, "notes": ["The gradients are for atoms at rest. Vzz is the tensor's principal value of largest size. A coupling is the size of eQVzz/h, for the isotope's tabulated quadrupole moment Q (Stone, IAEA, INDC(NDS)-0833, 2021).", "Spin–orbit coupling is left out, which can move the gradients at and beside Pu. In our tests it moved some heavy elements' by next to nothing, and Bi's in Bi₂Se₃ by over half.", "The gradients are those of the magnetic state, whose order, uneven filling of the orbitals or slight distortion can give a site a gradient or an asymmetry that the structure's symmetry forbids. Where it makes a site's atoms differ, the largest is given. An NQR line leaves out the hyperfine field of that order, which would split it.", "The remaining notes are on the crystal's structure and ground state.", "In our tests on oxides, the gap in r²SCAN with a U missed measured ones by 0.5 eV on average, and was about as often too wide as too narrow.", "With spin–orbit coupling a gap in r²SCAN+U is usually too narrow, so it needn't be nearer the real one than the gap without.", "r²SCAN+U can choose the wrong magnetic order, or give one to a crystal that really has none."], "caution": "The crystal's structure or ground state is in some doubt; see the notes after the results.", "structure": {"cell": {"a": 5.69, "c": 13.5}, "sites": [["Ca", "6c", 0, 0, 0.2329], ["Mn", "3a", 0, 0, 0], ["Pu", "3b", 0, 0, 0.5], ["O", "18f", 0.033, 0.4239, 0.7491]], "relaxed_in": "r²SCAN+U (U = 1.7 eV on Mn and 1 eV on Pu)", "starting_structure": "a calculated one from the Alexandria database"}, "values": {"sites": {"Ca": {"Vzz_1e21_V_per_m2": 3.33, "asymmetry": 0.0, "isotope": "43Ca", "quadrupole_coupling_size_MHz": 3.29, "highest_NQR_line_MHz": 0.705}, "Mn": {"Vzz_1e21_V_per_m2": -0.104, "asymmetry": 0.0, "Vzz_axis": "along c", "isotope": "55Mn", "quadrupole_coupling_size_MHz": 0.829, "highest_NQR_line_MHz": 0.249}, "Pu": {"Vzz_1e21_V_per_m2": null}, "O": {"Vzz_1e21_V_per_m2": 5.59, "asymmetry": 0.42, "isotope": "17O", "quadrupole_coupling_size_MHz": 3.46, "highest_NQR_line_MHz": 1.0}}}, "ground_state": {"method": "r²SCAN+U", "program": "dft", "energy_above_hull_meV_per_atom": 102, "magnetic_order": "ferromagnetic"}, "notes_on_the_results": {"notes": ["In 10²¹ V/m², Vzz comes out as +23.0 (asymmetry 0.00) at Pu. That isn't given as a value, since the f shell may be partly filled, and this calculation can't be relied on for which of its orbitals are filled.", "By Löwdin's projections, Mn's d orbitals hold 4.95 electrons, and dxy + dx²−y² − (dxz + dyz)/2 − dz² is −0.02, with z along the axis of Vzz. These counts move charge from anions to cations, so they compare only between sites with like neighbours, and to about 0.03 electron. A positive imbalance makes Vzz more positive, but uneven p orbitals, which aren't counted, often outweigh it.", "The remaining notes are on the crystal's structure and ground state.", "The ground state's moments on plutonium are the spins alone, without the orbital moments that spin–orbit coupling brings. The real moments on plutonium, and their order, may be quite different, or they may vanish.", "The electrons with a U may settle in several states, and this is the lowest that a search found in this cell."]}, "run_times": {"this_property": ["r²SCAN+U single point with electric field gradients (10 atoms, 8×8×8 k-mesh, spin-polarised): 20 s on 16 vCPUs (AMD EPYC).", "r²SCAN+U single point (10 atoms, 8×8×8 k-mesh, spin-polarised): 20 s on 16 vCPUs (AMD EPYC).", "Together these used 11 vCPU-minutes."]}}